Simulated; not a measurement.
{"formula": "Ca3AlGe2", "space_group": "Pnma", "property": "electric field gradients and quadrupole couplings", "method": {"name": "r²SCAN", "program": "dft", "known_error": "In our tests on 74 crystals, none a known magnet or with a U, 83 quadrupole couplings lay typically 10% from the measured ones, but small ones can be far off, and in four salts with nearly degenerate d orbitals Fe's Mössbauer splittings were mostly 1.6 to 3 times too large."}, "notes": ["The gradients are for atoms at rest. Vzz is the tensor's principal value of largest size. A coupling is the size of eQVzz/h, for the isotope's tabulated quadrupole moment Q (Stone, IAEA, INDC(NDS)-0833, 2021). A site's number counts its element's sites in the structure's order.", "The gradients are those of the magnetic state, whose order, uneven filling of the orbitals or slight distortion can give a site a gradient or an asymmetry that the structure's symmetry forbids. Where it makes a site's atoms differ, the largest is given. An NQR line leaves out the hyperfine field of that order, which would split it."], "caution": "Some of these results are doubtful; see the notes after them.", "structure": {"cell": {"a": 11.791, "b": 4.305, "c": 12.28}, "sites": [["Ca", "4c", 0.0676, 0.25, 0.1124], ["Ca", "4c", 0.1917, 0.25, 0.8056], ["Ca", "4c", 0.3699, 0.25, 0.0576], ["Al", "4c", 0.1374, 0.25, 0.36], ["Ge", "4c", 0.3078, 0.25, 0.4847], ["Ge", "4c", 0.4699, 0.25, 0.8187]], "relaxed_in": "r²SCAN", "starting_structure": "a calculated one from the Alexandria database"}, "values": {"sites": {"Ca1": {"Vzz_1e21_V_per_m2": -0.65, "asymmetry": 0.38, "isotope": "43Ca", "quadrupole_coupling_size_MHz": 0.643, "highest_NQR_line_MHz": 0.136}, "Ca2": {"Vzz_1e21_V_per_m2": 1.69, "asymmetry": 0.3, "isotope": "43Ca", "quadrupole_coupling_size_MHz": 1.67, "highest_NQR_line_MHz": 0.354}, "Ca3": {"Vzz_1e21_V_per_m2": 2.05, "asymmetry": 0.34, "isotope": "43Ca", "quadrupole_coupling_size_MHz": 2.03, "highest_NQR_line_MHz": 0.429}, "Al": {"Vzz_1e21_V_per_m2": 1.0, "asymmetry": 0.08, "Vzz_axis": "at 87° to its shortest bond (to Ge)", "isotope": "27Al", "quadrupole_coupling_size_MHz": 3.55, "highest_NQR_line_MHz": 1.06}, "Ge1": {"Vzz_1e21_V_per_m2": -9.92, "asymmetry": 0.22, "isotope": "73Ge", "quadrupole_coupling_size_MHz": 47.0, "highest_NQR_line_MHz": 7.8}, "Ge2": {"Vzz_1e21_V_per_m2": -4.37, "asymmetry": 0.83, "isotope": "73Ge", "quadrupole_coupling_size_MHz": 20.7, "highest_NQR_line_MHz": 3.25}}}, "ground_state": {"method": "r²SCAN", "program": "dft", "energy_above_hull_meV_per_atom": 40, "magnetic_order": "ferromagnetic", "kind_of_order_is_decided_in_this_method": false}, "notes_on_the_results": {"notes": ["Among the atoms of Al, Vzz lies along 2 different directions.", "By Löwdin's projections, Al's p orbital along the axis of Vzz holds 0.88 electrons, and the two across it 0.71 each on average. These counts move charge from anions to cations, so they compare only between sites with like neighbours, and to about 0.03 electron. In our tests an imbalance of under 0.2 electron followed the gradient poorly.", "At Ca1, Ca2, Ca3, Ge1 and Ge2, a coarser mesh of k-points may change the gradient by up to a quarter, or by 0.04 × 10²¹ V/m² where it is small.", "Where the asymmetry is near 1, Vzz's sign and axis say little.", "The remaining notes are on the crystal's structure and ground state.", "The magnetic order is undecided, since the lowest states are too close to rank with confidence. DFT often gives a metal weak moments that the real one lacks, so this one's may not be real."]}, "run_times": {"this_property": ["r²SCAN single point with electric field gradients, 2 runs (24 atoms, spin-polarised): 74 s (144 k-points) and 2.2 min (320 k-points) on 16 vCPUs (AMD EPYC).", "r²SCAN single point (24 atoms, 144 k-points, spin-polarised): 98 s on 16 vCPUs (AMD EPYC).", "Together these used 81 vCPU-minutes."]}}